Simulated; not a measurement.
{"formula": "La2Pt7Al12", "space_group": "P-6", "property": "electric field gradients and quadrupole couplings", "method": {"name": "r²SCAN", "program": "dft", "known_error": "These runs use's own PAW data, which differ from the ground state's."}, "notes": ["The gradients are for atoms at rest. Vzz is the tensor's principal value of largest size. A coupling is the size of eQVzz/h, for the isotope's tabulated quadrupole moment Q (Stone, IAEA, INDC(NDS)-0833, 2021). A site's number counts its element's sites in the structure's order.", "Spin–orbit coupling is left out, which can move the gradients at and beside Pt. In our tests it moved some heavy elements' by next to nothing, and Bi's in Bi₂Se₃ by over half."], "structure": {"cell": {"a": 9.963, "c": 4.207}, "sites": [["La", "1a", 0, 0, 0], ["La", "1d", "1/3", "2/3", 0.5], ["Pt", "1e", "2/3", "1/3", 0], ["Pt", "3j", 0.0293, 0.4477, 0], ["Pt", "3k", 0.2499, 0.2381, 0.5], ["Al", "3j", 0.1377, 0.7506, 0], ["Al", "3j", 0.3786, 0.2036, 0], ["Al", "3k", 0.0208, 0.2811, 0.5], ["Al", "3k", 0.5406, 0.4182, 0.5]], "relaxed_in": "r²SCAN", "starting_structure": "a calculated one from the Alexandria database"}, "values": {"sites": {"La1": {"Vzz_1e21_V_per_m2": -9.96, "asymmetry": 0.0, "isotope": "139La", "quadrupole_coupling_size_MHz": 49.6, "highest_NQR_line_MHz": 10.6}, "La2": {"Vzz_1e21_V_per_m2": -8.09, "asymmetry": 0.0, "isotope": "139La", "quadrupole_coupling_size_MHz": 40.3, "highest_NQR_line_MHz": 8.63}, "Pt1": {"Vzz_1e21_V_per_m2": -3.88, "asymmetry": 0.0, "Vzz_axis": "along c"}, "Pt2": {"Vzz_1e21_V_per_m2": 16.8, "asymmetry": 0.27, "Vzz_axis": "at right angles to c (towards a neighbouring Al)"}, "Pt3": {"Vzz_1e21_V_per_m2": 25.5, "asymmetry": 0.01, "Vzz_axis": "at right angles to c"}, "Al1": {"Vzz_1e21_V_per_m2": 0.51, "asymmetry": 0.4, "isotope": "27Al", "quadrupole_coupling_size_MHz": 1.8, "highest_NQR_line_MHz": 0.525}, "Al2": {"Vzz_1e21_V_per_m2": 1.98, "asymmetry": 0.79, "isotope": "27Al", "quadrupole_coupling_size_MHz": 7.01, "highest_NQR_line_MHz": 1.92}, "Al3": {"Vzz_1e21_V_per_m2": -1.55, "asymmetry": 0.34, "isotope": "27Al", "quadrupole_coupling_size_MHz": 5.49, "highest_NQR_line_MHz": 1.61}, "Al4": {"Vzz_1e21_V_per_m2": 1.39, "asymmetry": 0.68, "isotope": "27Al", "quadrupole_coupling_size_MHz": 4.91, "highest_NQR_line_MHz": 1.37}}}, "ground_state": {"method": "r²SCAN", "program": "dft", "energy_above_hull_meV_per_atom": 24, "magnetic_order": "none"}, "notes_on_the_results": {"notes": ["By Löwdin's projections in the DFT code, Pt1's d orbitals hold 9.04 electrons, and dxy + dx²−y² − (dxz + dyz)/2 − dz² is −0.06, with z along the axis of Vzz; Pt2's d orbitals hold 9.02 electrons, and dxy + dx²−y² − (dxz + dyz)/2 − dz² is +0.01, with z along the axis of Vzz; Pt3's d orbitals hold 9.01 electrons, and dxy + dx²−y² − (dxz + dyz)/2 − dz² is −0.08, with z along the axis of Vzz. These counts move charge from anions to cations, so they compare only between sites with like neighbours, and to about 0.03 electron. A positive imbalance makes Vzz more positive, but uneven p orbitals, which aren't counted, often outweigh it.", "The gradient at Pt1, Pt2 and Pt3 is what is left of large parts that cancel.", "At La1, La2, Al1, Al2, Al3 and Al4, a coarser mesh of k-points may change the gradient by up to a quarter, or by 0.04 × 10²¹ V/m² where it is small.", "We haven't compared a gradient at Pt1, Pt2 and Pt3 with measurement, so the known error doesn't cover it."]}, "run_times": {"this_property": ["r²SCAN single point with electric field gradients (21 atoms, 735 k-points): 95 s on 4 vCPUs (Intel Xeon).", "r²SCAN single point with electric field gradients on a coarser k-mesh as a check (21 atoms, 300 k-points): 94 s on 4 vCPUs (Intel Xeon).", "r²SCAN single point (21 atoms, 300 k-points): 20 s on 16 vCPUs (AMD EPYC).", "Together these used 18 vCPU-minutes."]}}